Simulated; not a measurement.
{"formula": "CsK3Ag2Sb2", "space_group": "Pm", "property": "orbital make-up of the electronic states", "method": {"name": "r²SCAN+rVV10, with Löwdin's projections of the states", "program": "our DFT code", "known_error": "In our tests on 61 crystals, our DFT code and VASP agreed within 0.05 eV on a centre and 1 point on a share nine times in ten, but another choice of orbitals often changes a share by 10 to 60% of itself, and typically moves a centre by 0.1 eV, or by 0.3 for an early metal's d and 0.7 for a metal's p."}, "notes": ["Our DFT code projects the states on free atoms' orbitals, made orthogonal by Löwdin's method, and our own script averages over energy, so counts and shares are approximate.", "A shell's centre is the mean energy of the middle 80% of its filled states, over all its element's atoms, and its marks are the means around their 10% and 90% points. Its count includes its share of the bonds, so a formally empty shell has one too.", "The shares of the highest filled and the lowest empty state are means over any states that are degenerate with them. Those within 0.3 eV can differ, since a flatter band nearby can outweigh that state.", "The empty d shell of Cs isn't projected on, so the other atoms' shares take in part of that weight.", "These states are calculated without spin–orbit coupling, which would split Cs 5p and Sb 5p.", "The remaining notes are on the crystal's structure and ground state.", "The gap in r²SCAN+rVV10 is typically 20 to 30% too narrow, by our tests."], "caution": "Some of these results are doubtful; see the notes after them.", "structure": {"cell": {"a": 6.445, "b": 6.278, "c": 7.22, "beta": 104.38}, "sites": [["Cs", "1a", 0, 0, 0], ["K", "1a", 0.3602, 0, 0.6749], ["K", "1b", 0.0959, 0.5, 0.3467], ["K", "1b", 0.7464, 0.5, 0.6769], ["Ag", "2c", 0.5568, 0.2531, 0.1814], ["Sb", "1a", 0.7958, 0, 0.4532], ["Sb", "1b", 0.3142, 0.5, 0.9067]], "relaxed_in": "r²SCAN+rVV10", "starting_structure": "a calculated one from the Open Quantum Materials Database"}, "values": {"filled_shells": {"Cs 5p": {"electrons_per_atom": 6.0, "centre_eV": -9.26, "lower_mark_eV": -9.4, "upper_mark_eV": -8.7}, "K 3p": {"electrons_per_atom": 6.0, "centre_eV": -14.61, "lower_mark_eV": -15.0, "upper_mark_eV": -14.4}, "Ag 4d": {"electrons_per_atom": 9.9, "centre_eV": -3.85, "lower_mark_eV": -4.3, "upper_mark_eV": -3.3}, "Sb 5s": {"electrons_per_atom": 1.7, "centre_eV": -8.02, "lower_mark_eV": -8.8, "upper_mark_eV": -5.4}, "Sb 5p": {"electrons_per_atom": 4.5, "centre_eV": -0.81, "lower_mark_eV": -3.1, "upper_mark_eV": -0.1}}, "shares_within_0.3_eV_of_the_valence_band_top_percent": {"Sb 5p": 83, "Ag 4d": 5, "the rest": 11}, "shares_within_0.3_eV_of_the_conduction_band_bottom_percent": {"Sb 5p": 8, "Sb 5s": 3, "Ag 4d": 1, "the rest": 89}, "shares_of_the_highest_filled_state_percent": {"Sb 5p": 84, "Ag 4d": 6, "the rest": 10}, "shares_of_the_lowest_empty_state_percent": {"Sb 5s": 5, "Sb 5p": 2, "Ag 4d": 1, "the rest": 92}}, "ground_state": {"method": "r²SCAN+rVV10", "program": "our DFT code", "energy_above_hull_meV_per_atom": 15, "magnetic_order": "none"}, "notes_on_the_results": {"notes": ["Energies are from the valence-band top, and states are counted down to −12 eV, or −17 for Cs 5p, K 3p, Sb 5s and Sb 5p. A shell may have gaps between its marks, so its centre is a mean and needn't be a level. Weight in a distant band can pull a mark far out, and the centre too.", "The highest energy at which Cs 5p holds most of the states is −9.17 eV, and the next band begins 0.50 eV above that. The highest energy at which K 3p holds most of the states is −14.37 eV, and the next band begins 4.95 eV above that.", "The rest of the states lies in shells that aren't named, such as most elements' outer s, or in no orbital, as between the atoms. At the conduction-band bottom it is so large that the named shells are a poor description. Most metals' empty p shells aren't projected on, so their neighbours' counts and shares take in part of that weight."]}, "run_times": {"this_property": ["Our DFT code, r²SCAN+rVV10 single point with density of states (8 atoms, 4×4×4 k-mesh, 648-point k-mesh for the density of states): 93 s on 16 vCPUs (Intel Xeon)."]}}